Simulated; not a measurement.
{"molecule": "BH3(PMe3)", "what": "How trihydrido(trimethylphosphine)boron ionises, takes up an electron and breaks into ions, in the gas", "formula": "C3H12BP", "ligands": {"PMe3": "trimethylphosphine"}, "about": "Each species is calculated as one molecule in vacuum, in its lowest form found. Molecules are chosen to fill series, and some have never been made.", "series": ["The ions of MH3(PMe3), in the gas", "The ions of B(PMe3)X3, in the gas", "The ions of BH3L (L neutral), in the gas", "Ions by the loss of H from MH3(PMe3), in the gas", "Ions by the loss of X from B(PMe3)X3, in the gas", "Ions by the loss of H from BH3L (L neutral), in the gas", "Ions by the loss of PMe3 from MH3(PMe3), in the gas", "Ions by the loss of PMe3 from B(PMe3)X3, in the gas", "Ions by the loss of L from BH3L (L neutral), in the gas"], "method": {"program": "PySCF 2.15.1, with density fitting. Our own code converges most of its orbitals, by direct minimisation, moves the atoms, and does some of its sums in a faster order.", "structures": "Relaxed in ωB97X-D3(BJ) and def2-TZVP (def2-SVP on C and H past 12 atoms), with core potentials beyond Kr, and with diffuse s and p functions for an anion. Differences of its forces gave the harmonic vibrations. Hirshfeld's charges and spins rest on spherical, spin-restricted Hartree–Fock atoms in their ground configurations, with fractional fillings.", "search": "A neutral's shapes, conformers and spins were searched with the learned potential OrbMol-v2, and then with DFT. Each ion was relaxed in its likely spins, first in def2-SVP, from the neutral's structure, from forms that the potential proposed and, with up to 8 atoms, from stretched and bent ones. It's the lowest form that any start reached, even if its bonds changed. Other isomers weren't searched for, and may lie lower.", "energies": "Differences of single points on those structures, with all electrons and scalar relativity (X2C), in x2c-TZVPPall with diffuse s, p and d functions (on H, x2c-TZVPall with a diffuse s). Each electronic state is the lowest found in ωB97X-D3(BJ), and the other methods start from it. Open shells are unrestricted, and so is a singlet where that was found to lower it. The main method is ωB97M-V, whose VV10 term is added after convergence, and B2GP-PLYP is a double hybrid. Each species has the spin that is lowest in ωB97M-V, unless all three other functionals put another lower. PBE0, and r²SCAN more so, tend to spread a hole or an extra electron too widely, which makes such ions too stable. An anion counts only if it holds its electron, in ωB97M-V and at its own structure, since the energy of one that doesn't depends on the basis.", "CCSD(T)": "On BHandHLYP's determinant of the same state, in x2c-QZVPPall with diffuse s to f functions (on H, x2c-TZVPPall with diffuse s and p). The empty orbitals are cut to the natural ones with fillings over about 10⁻⁴, and MP2 adds the rest. The valence is correlated, with the outer core of groups 1 to 12 and the filled d shell of groups 13 and 14. It isn't extrapolated to a complete basis.", "shared_terms": "Every method's value includes the same spin–orbit shift, from two-component X2C with Boettger's screening, in a split-valence basis, with 30% exact and 70% non-collinear Slater exchange, whose spin part is scaled where a transition metal's spin would otherwise change. In tests that scaling itself lowered a state by up to 0.14 eV (2% of an ionisation energy), and which states had it isn't recorded. The shift can also miss much of a degenerate level's lowering, which matters most in small radicals of heavy metals. Adiabatic values and thresholds are for 0 K, with the same unscaled zero-point energies. Vertical ones have none. An affinity is positive where the anion lies below the neutral.", "neutrals_whose_search_was_refined_in_PBE0-D3(BJ)_in_dft": ["BH3(PMe3)", "BH3", "PMe3"]}, "checks_against_measurements": ["On 58 measured vertical ionisation energies of main-group molecules (all closed-shell, and mostly halides, hydrides and organics), ωB97M-V is off by a mean of 0.14 eV (1.3%), which passes the limit of 3% that was set beforehand, as do its trends. It had no case like this one, so this counts as unchecked.", "On 34 measured adiabatic ionisation energies of main-group molecules (mostly small hydrides, halides and alkyls, and none of Ga, In, Sn or Zn), ωB97M-V is off by a mean of 0.16 eV (1.6%), which passes the limit of 3% that was set beforehand, as do its trends. It had no case like this one, so this counts as unchecked.", "On 16 measured thresholds of dissociative ionisation (of halomethanes, three hydrides and three carbonyls), ωB97M-V is off by a mean of 0.25 eV (2.1%), which passes the limit of 3% that was set beforehand, as do its trends. It had no case like this one, so this counts as unchecked.", "Vertical affinities and the other thresholds have no check of their own."], "check_of_the_search": "120 of these molecules, of up to 25 atoms, were drawn at random and calculated again from other starts, with twice the search. Of 63 main-group ones, 59 kept their ionisation energies and adiabatic affinity within 0.05 eV (about 0.5% of an ionisation energy), and in 1 a value changed by over 0.2 eV or only one search found the ion. Of 57 with a transition metal, 54 kept their ionisation energies and adiabatic affinity within 0.05 eV (about 0.5% of an ionisation energy), and in none a value changed by over 0.2 eV or only one search found the ion.", "check_in_a_second_code": "Psi4 1.11 repeated ωB97M-V's single points for 56 small molecules drawn at random, from its own first guess and with no search for the electronic state. Of 99 adiabatic ionisation energies and affinities, 88 agree within 0.02 eV (about 0.2% of an ionisation energy, or 1% of an affinity), and 9 differ by over 0.1 eV. In 8 of those Psi4's total energies are the higher, as they would be if it stopped in a higher state. The median difference is 0.3 meV. ", "ionisation": {"vertical_ionisation_energy": {"eV": {"ωB97M-V": 9.97, "PBE0-D3(BJ)": 9.77, "r²SCAN-D4": 9.65, "B2GP-PLYP-D3(BJ)": 9.94, "CCSD(T)": 10.08}, "agreement": "They agree on its sign, and span 0.43 eV (4% of ωB97M-V's).", "of_which_eV": {"spin–orbit": 0.0}}, "adiabatic_ionisation_energy": {"eV": {"ωB97M-V": 8.73, "PBE0-D3(BJ)": 8.55, "r²SCAN-D4": 8.51, "B2GP-PLYP-D3(BJ)": 8.67, "CCSD(T)": 8.78}, "agreement": "They agree on its sign, and span 0.27 eV (3% of ωB97M-V's).", "of_which_eV": {"zero-point": -0.06, "spin–orbit": 0.0}}, "the_ion's_relaxation_from_the_neutral's_structure_in_ωB97M-V_eV": -1.19, "the_orbital_that_is_emptied_in_ωB97M-V": {"percent_on": {"P 3p": 31, "B 2p": 28, "H 1s": 22, "C 2p": 11}, "rms_radius_Å": 1.8, "without_that_electron_it_is_a": "doublet"}}, "attachment": {"notes": ["At the neutral's structure, BH3(PMe3)⁻ isn't bound in these calculations, so no vertical affinity is given.", "No form of BH3(PMe3)⁻ was found that holds its electron and lies less than 1 eV above BH3(PMe3), in ωB97X-D3(BJ) and without zero-point energy.", "With its dipole of 5.2 D in ωB97M-V, the neutral may hold an electron very weakly at its own structure, farther out than these bases reach."]}, "breaking": {"a_threshold_is": "The least energy that an electron has to bring, for two parts at rest in their lowest forms. An ion can appear later than that, since no barrier or rate of breaking is calculated, and attachment happens only at the molecule's resonances, which aren't calculated either. A negative threshold means that the step gives out energy. To break a bond into neutrals or an ion pair, an electron usually has to excite the molecule first, which can take several eV more than the energy given. Only the breaks that are listed were calculated, and another, such as one within a ligand or the loss of H2 or HX, may need less.", "breaks": [{"parts": [{"species": "BH2(PMe3)", "name": "dihydrido(trimethylphosphine)boron", "spins": {"BH2(PMe3)": "doublet", "BH2(PMe3)⁺": "singlet", "BH2(PMe3)⁻": "singlet"}, "in_ωB97M-V_eV": {"adiabatic ionisation energy": 5.76, "adiabatic electron affinity": -0.04}}, {"species": "H", "name": "hydrogen atom", "spins": {"H": "doublet", "H⁺": "singlet", "H⁻": "singlet"}, "in_ωB97M-V_eV": {"adiabatic ionisation energy": 13.45, "adiabatic electron affinity": 0.76}}], "thresholds": [{"bond dissociation energy at 0 K": "BH3(PMe3) → BH2(PMe3) + H", "eV": {"ωB97M-V": 3.98, "PBE0-D3(BJ)": 3.8, "r²SCAN-D4": 3.75, "B2GP-PLYP-D3(BJ)": 3.86, "CCSD(T)": 3.92}, "agreement": "They agree on its sign, and span 0.23 eV (6% of ωB97M-V's).", "of_which_eV": {"zero-point": -0.29, "spin–orbit": 0.0}}, {"dissociative ionisation": "e⁻ + BH3(PMe3) → BH2(PMe3)⁺ + H + 2 e⁻", "eV": {"ωB97M-V": 9.74, "PBE0-D3(BJ)": 9.7, "r²SCAN-D4": 9.77, "B2GP-PLYP-D3(BJ)": 9.58, "CCSD(T)": 9.73}, "agreement": "They agree on its sign, and span 0.19 eV (2% of ωB97M-V's).", "of_which_eV": {"zero-point": -0.25, "spin–orbit": 0.0}, "dissociation_energy_of_BH3(PMe3)⁺_into_these_in_ωB97M-V_eV": 1.01}, {"dissociative ionisation": "e⁻ + BH3(PMe3) → BH2(PMe3) + H⁺ + 2 e⁻", "eV": {"ωB97M-V": 17.43, "PBE0-D3(BJ)": 17.44, "r²SCAN-D4": 17.35, "B2GP-PLYP-D3(BJ)": 17.44, "CCSD(T)": 17.52}, "agreement": "They agree on its sign, and span 0.17 eV (1% of ωB97M-V's).", "of_which_eV": {"zero-point": -0.29, "spin–orbit": 0.0}, "dissociation_energy_of_BH3(PMe3)⁺_into_these_in_ωB97M-V_eV": 8.7}, {"dissociative attachment": "e⁻ + BH3(PMe3) → BH2(PMe3)⁻ + H", "eV": {"ωB97M-V": 4.02, "PBE0-D3(BJ)": 3.91, "r²SCAN-D4": 3.88, "B2GP-PLYP-D3(BJ)": 3.93, "CCSD(T)": 3.88}, "agreement": "They agree on its sign, and span 0.14 eV (3% of ωB97M-V's).", "of_which_eV": {"zero-point": -0.35, "spin–orbit": 0.0}}, {"dissociative attachment": "e⁻ + BH3(PMe3) → BH2(PMe3) + H⁻", "eV": {"ωB97M-V": 3.22, "PBE0-D3(BJ)": 3.21, "r²SCAN-D4": 3.07, "B2GP-PLYP-D3(BJ)": 3.36, "CCSD(T)": 3.2}, "agreement": "They agree on its sign, and span 0.29 eV (9% of ωB97M-V's).", "of_which_eV": {"zero-point": -0.29, "spin–orbit": 0.0}}, {"ion pair": "e⁻ + BH3(PMe3) → BH2(PMe3)⁺ + H⁻ + e⁻", "eV": {"ωB97M-V": 8.97, "PBE0-D3(BJ)": 9.12, "r²SCAN-D4": 9.09, "B2GP-PLYP-D3(BJ)": 9.07, "CCSD(T)": 9.01}, "agreement": "They agree on its sign, and span 0.15 eV (2% of ωB97M-V's).", "of_which_eV": {"zero-point": -0.25, "spin–orbit": 0.0}}]}, {"parts": [{"species": "BH3", "name": "borane", "spins": {"BH3": "singlet", "BH3⁺": "doublet"}, "in_ωB97M-V_eV": {"adiabatic ionisation energy": 11.87}, "notes": ["No form of BH3⁻ was found that holds its electron and lies less than 1 eV above BH3, in ωB97X-D3(BJ) and without zero-point energy."]}, {"species": "PMe3", "name": "trimethylphosphine", "spins": {"PMe3": "singlet", "PMe3⁺": "doublet"}, "in_ωB97M-V_eV": {"adiabatic ionisation energy": 7.79}, "notes": ["No form of PMe3⁻ was found that holds its electron and lies less than 1 eV above PMe3, in ωB97X-D3(BJ) and without zero-point energy."]}], "thresholds": [{"bond dissociation energy at 0 K": "BH3(PMe3) → BH3 + PMe3", "eV": {"ωB97M-V": 1.63, "PBE0-D3(BJ)": 1.88, "r²SCAN-D4": 1.85, "B2GP-PLYP-D3(BJ)": 1.61, "CCSD(T)": 1.61}, "agreement": "They agree on its sign, and span 0.27 eV (17% of ωB97M-V's).", "of_which_eV": {"zero-point": -0.14, "spin–orbit": 0.0}}, {"dissociative ionisation": "e⁻ + BH3(PMe3) → BH3⁺ + PMe3 + 2 e⁻", "eV": {"ωB97M-V": 13.5, "PBE0-D3(BJ)": 13.63, "r²SCAN-D4": 13.56, "B2GP-PLYP-D3(BJ)": 13.46, "CCSD(T)": 13.59}, "agreement": "They agree on its sign, and span 0.17 eV (1% of ωB97M-V's).", "of_which_eV": {"zero-point": -0.26, "spin–orbit": 0.0}, "dissociation_energy_of_BH3(PMe3)⁺_into_these_in_ωB97M-V_eV": 4.77}, {"dissociative ionisation": "e⁻ + BH3(PMe3) → BH3 + PMe3⁺ + 2 e⁻", "eV": {"ωB97M-V": 9.42, "PBE0-D3(BJ)": 9.45, "r²SCAN-D4": 9.37, "B2GP-PLYP-D3(BJ)": 9.28, "CCSD(T)": 9.46}, "agreement": "They agree on its sign, and span 0.18 eV (2% of ωB97M-V's).", "of_which_eV": {"zero-point": -0.15, "spin–orbit": 0.0}, "dissociation_energy_of_BH3(PMe3)⁺_into_these_in_ωB97M-V_eV": 0.7}]}], "notes": ["In ωB97M-V the lowest dissociative ionisation here is e⁻ + BH3(PMe3) → BH3 + PMe3⁺ + 2 e⁻, at 9.42 eV. It's the lowest in the other methods too.", "In ωB97M-V the lowest dissociative attachment here is e⁻ + BH3(PMe3) → BH2(PMe3) + H⁻, at 3.22 eV. It's the lowest in the other methods too."]}, "structures": [{"species": "BH3(PMe3)", "spin": "singlet", "in_ωB97X-D3(BJ)": {"parts": [{"part": "B", "count": 1, "Hirshfeld_charge_e": -0.18}, {"part": "H", "count": 3, "distances_Å": {"B–H": 1.218}, "Hirshfeld_charge_e": -0.09}, {"part": "PMe3", "count": 1, "distances_Å": {"B–P": 1.898}, "Hirshfeld_charge_e": 0.44}], "angles_degrees": {"H–B–H": [113], "H–B–P": [105]}, "zero_point_energy_eV": 3.94, "atoms_Å": "B 0.000 0.000 0.000; H 0.748 0.329 -0.903; H -1.046 -0.486 -0.390; H -0.153 0.866 0.843; C -0.026 -2.084 2.302; P 0.897 -1.412 0.897; C 1.245 -2.841 -0.158; C 2.504 -0.937 1.581; H 0.521 -2.899 2.799; H -0.214 -1.275 3.022; H -0.996 -2.457 1.944; H 0.295 -3.226 -0.557; H 1.865 -2.514 -1.004; H 1.764 -3.640 0.393; H 3.146 -0.578 0.763; H 2.357 -0.109 2.290; H 2.996 -1.777 2.094"}}, {"species": "BH3(PMe3)⁺", "spin": "doublet", "⟨S²⟩_in_ωB97M-V": 0.75, "starts_relaxed": {"by the learned potential": 20, "by DFT": 3}, "in_ωB97X-D3(BJ)": {"parts": [{"part": "B", "count": 1, "Hirshfeld_charge_e": 0.04, "Hirshfeld_spin": 0.5}, {"part": "H", "count": 1, "distances_Å": {"B–H": 1.185}, "Hirshfeld_charge_e": -0.02, "Hirshfeld_spin": 0.02}, {"part": "H", "count": 2, "distances_Å": {"B–H": 1.286}, "Hirshfeld_charge_e": 0.11, "Hirshfeld_spin": 0.18}, {"part": "PMe3", "count": 1, "distances_Å": {"B–P": 1.906}, "Hirshfeld_charge_e": 0.77, "Hirshfeld_spin": 0.11}], "angles_degrees": {"H–B–H": [48, 116], "H–B–P": [115, 124]}, "zero_point_energy_eV": 3.882, "atoms_Å": "B 0.000 0.000 0.000; H 0.508 0.405 -0.991; H -1.286 -0.008 0.009; H -0.853 0.786 0.556; C -0.223 -1.657 2.582; P 0.820 -1.257 1.175; C 1.179 -2.769 0.272; C 2.373 -0.582 1.779; H 0.293 -2.383 3.228; H -0.434 -0.749 3.165; H -1.170 -2.096 2.237; H 0.244 -3.223 -0.085; H 1.819 -2.539 -0.592; H 1.700 -3.479 0.932; H 3.022 -0.334 0.927; H 2.183 0.331 2.362; H 2.876 -1.324 2.416"}}], "run_times": ["ωB97X-D3(BJ) relaxations of a neutral species, with its vibrations, and its single points in four functionals and with spin–orbit coupling, and its ions at that structure, its Hartree–Fock orbitals and its dipole in small fields, in PySCF, 5 runs (1 to 17 atoms): 6 to 723 s each on 4 vCPUs (AMD EPYC).", "CCSD(T) in a quadruple-zeta basis, in PySCF, 10 runs (13 to 17 atoms): 128 to 1,123 s each on 8 vCPUs (AMD EPYC, Intel Xeon).", "search over the ions' shapes, conformers and spins, with the learned potential OrbMol-v2, 4 runs (4 to 17 atoms): 21 to 109 s each on 4 vCPUs (AMD EPYC, Intel Xeon).", "ωB97X-D3(BJ) relaxations of a cation, with its vibrations, and its single points in four functionals and with spin–orbit coupling, in PySCF, 5 runs (1 to 17 atoms): 4 to 836 s each on 4 vCPUs (AMD EPYC).", "ωB97X-D3(BJ) relaxations of an anion, in PySCF, 3 runs (4 to 17 atoms): 20 to 104 s each on 4 vCPUs (AMD EPYC).", "search over shapes, conformers and spins, with the learned potential OrbMol-v2 (16 atoms): 42 s on 4 vCPUs (AMD EPYC).", "ωB97X-D3(BJ) relaxations of an anion, with its vibrations, and its single points in four functionals and with spin–orbit coupling, in PySCF, 2 runs (1 to 16 atoms): 4 to 666 s each on 4 vCPUs (AMD EPYC).", "CCSD(T) in a quadruple-zeta basis, in PySCF, 5 runs (1 to 4 atoms): 4 to 9 s each on 4 vCPUs (AMD EPYC)."]}